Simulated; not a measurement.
{"formula": "Sr3Pd8Cu", "space_group": "R3m", "property": "optical response and colour of a metal", "method": {"name": "r²SCAN", "program": "dft", "known_error": "In our tests on 21 metals, its reflectance near 633 nm missed the measured one by 4 percentage points in the median, but by 19 to 28 in copper, TiN and AuAl₂, and in an earlier test by 38 in VN."}, "notes": ["The spectrum is that of independent particles, without local fields or spin–orbit coupling. The free electrons' damping isn't calculated, but taken as 0.1 eV. The transitions between bands are smeared by 0.1 eV, and their lifetimes, which would smooth peaks and dips, are left out.", "A reflectance is a flat surface's at normal incidence, and the colour is that of its mirror reflection in daylight. They and ε are means over polarisations. The film is free-standing and has that mean ε, and the sunlight is AM1.5G. The sphere is far smaller than the wavelength, and a value for a range is a mean over photon energy.", "The lowest plasmon is taken as the first energy at which ε₁ rises through zero with an ε₂ under 2, or under 5 if that zero is sharp. The strongest peak of energy loss can lie far higher. Over 8 eV ε₁ often grazes zero, so the plasmon can be many eV wide, and another zero could have counted. Its energy hasn't been tested against measurement."], "values": {"unscreened_plasma_energy_of_free_electrons_eV": 2.97, "least_unscreened_plasma_energy_over_polarisations_eV": 2.7, "polarisation_of_plasmon_and_onset": "across c", "lowest_plasmon_eV": 9.25, "interband_onset_eV": null, "reflectance_percent": {"450 nm": 48, "550 nm": 53, "633 nm": 56, "650 nm": 57}, "permittivity_at_633_nm": {"ε1": -4.2, "ε2": 16}, "interband_ε2": {"0.5 eV": 65, "0.75 eV": 37, "1 eV": 37, "1.25 eV": 29, "1.5 eV": 24, "2 eV": 15, "3 eV": 9.8, "5 eV": 5.5}, "plasmonic_quality_−ε1/ε2_at_633_nm": 0.27, "colour_CIELAB": {"L*": 78, "a*": 0, "b*": 4, "C*": 4}, "sunlight_absorbed_by_an_opaque_piece_percent": 43, "daylight_through_a_10_nm_film_percent": 31, "width_of_hyperbolic_range_eV": 0.0, "absorption_of_a_small_sphere_in_water_um2_per_um3": {"400 to 700 nm": 21, "700 to 1350 nm": 5.5}, "mean_interband_ε2_from_800_to_2500_nm": 35}, "structure": {"cell": {"a": 5.49, "c": 26.629}, "sites": [["Sr", "3a", 0, 0, 0], ["Sr", "3a", 0, 0, 0.1301], ["Sr", "3a", 0, 0, 0.5192], ["Pd", "3a", 0, 0, 0.3174], ["Pd", "3a", 0, 0, 0.8181], ["Pd", "9b", 0.1666, 0.8334, 0.4002], ["Pd", "9b", 0.1667, 0.8333, 0.9026], ["Cu", "3a", 0, 0, 0.6533]], "relaxed_in": "r²SCAN", "starting_structure": "a calculated one from the Alexandria database"}, "ground_state": {"method": "r²SCAN", "program": "dft", "energy_above_hull_meV_per_atom": 83, "magnetic_order": "none"}, "notes_on_the_results": {"notes": ["The free electrons' plasma energy is 2.97 eV (3.1 across c and 2.7 along c). The plasmon is given for light polarised across c, where the crystal conducts best. That polarisation's ε₁ first rises through zero at 0.73 eV, but with an ε₂ of 37 that is too damped to count as a plasmon. The lowest zero that is sharp, or has little loss, is the plasmon at 9.25 eV.", "For light polarised across c, the ε₂ of the transitions between bands is already over 1 at 0.3 eV, the lowest energy that is looked at, so no onset is given. A clear window, in which it stays under 1 just above the plasmon, is looked for only where the plasmon lies under 5 eV.", "At 633 nm, depending on the polarisation, it reflects 55% across c and 57% along c, a contrast of 2 points.", "The absorption of a small sphere of it in water has no strong, clear peak between 0.5 and 5 eV, but rises to 77 μm² per μm³ by 5 eV. The sphere's plasmon needs ε₁ near −3.5 and a small ε₂.", "From 0.74 eV to 1.10 eV, ε₁ is negative for one polarisation and positive for another, and that is the widest of several such stretches. But to count as hyperbolic it has to be larger in size than ε₂ in both, and no such range is 0.05 eV wide. Within that stretch it comes nearest at 1.02 eV, where ε is 3.2 + 36i across c and −3.8 + 42i along c."]}, "run_times": {"this_property": ["r²SCAN single point with independent-particle optics (12 atoms, 256 k-points, 221 bands, k·p interpolation between the k-points): 6.4 min on 4 vCPUs (Intel Xeon)."]}}